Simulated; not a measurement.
{"formula": "NbRu6Ga5", "space_group": "Cmmm", "property": "orbital make-up of the electronic states", "method": {"name": "r²SCAN, with Löwdin's projections of the states", "program": "our DFT code", "known_error": "In our tests on 61 crystals, our DFT code and VASP agreed within 0.05 eV on a centre and 1 point on a share nine times in ten, but another choice of orbitals often changes a share by 10 to 60% of itself, and typically moves a centre by 0.1 eV, or by 0.3 for an early metal's d and 0.7 for a metal's p."}, "notes": ["Our DFT code projects the states on free atoms' orbitals, made orthogonal by Löwdin's method, and our own script averages over energy, so counts and shares are approximate.", "A shell's centre is the mean energy of the middle 80% of its filled states, over all its element's atoms, and its marks are the means around their 10% and 90% points. Its count includes its share of the bonds, so a formally empty shell has one too.", "Energies are from the Fermi level, and states are counted down to −12 eV, or −17 for Nb 4d, Ga 4s and Ga 4p. A shell may have gaps between its marks, so its centre is a mean and needn't be a level. Weight in a distant band can pull a mark far out, and the centre too.", "Densities of states are of both spins, and are converged to about 5%, except beside narrow peaks and in dips. Those at the Fermi level are averaged over about 0.1 eV, so beside a steep edge they take in its tail.", "The rest of the states lies in shells that aren't named, such as most elements' outer s, or in no orbital, as between the atoms. Most metals' empty p shells aren't projected on, so their neighbours' counts and shares take in part of that weight."], "values": {"filled_shells": {"Nb 4d": {"electrons_per_atom": 3.9, "centre_eV": -3.23, "lower_mark_eV": -5.7, "upper_mark_eV": -1.4}, "Ru 4d": {"electrons_per_atom": 7.4, "centre_eV": -2.2, "lower_mark_eV": -4.8, "upper_mark_eV": -0.5}, "Ga 4s": {"electrons_per_atom": 1.0, "centre_eV": -7.43, "lower_mark_eV": -9.4, "upper_mark_eV": -4.1}, "Ga 4p": {"electrons_per_atom": 2.1, "centre_eV": -3.8, "lower_mark_eV": -7.5, "upper_mark_eV": -1.2}}, "states_at_the_fermi_level_per_eV_per_atom": 0.66, "mean_states_per_eV_per_atom_in_ranges_from_the_fermi_level": {"−1.5 to 0 eV": 1.06, "−0.3 to 0 eV": 0.85, "0 to 0.3 eV": 0.42, "0 to 1.5 eV": 0.23}, "shares_at_the_fermi_level_percent": {"Ru 4d": 85, "Ga 4p": 8, "Nb 4d": 3, "Ga 4s": 1, "the rest": 4}, "states_at_the_fermi_level_per_eV_per_atom_of_its_element": {"Nb 4d": 0.21, "Ru 4d": 1.12, "Ga 4s": 0.016, "Ga 4p": 0.12}}, "structure": {"cell": {"a": 4.287, "b": 12.785, "c": 6.059}, "sites": [["Nb", "2a", 0, 0, 0], ["Ru", "4l", 0, 0.5, 0.2584], ["Ru", "8n", 0, 0.1704, 0.2521], ["Ga", "2d", 0, 0, 0.5], ["Ga", "4i", 0, 0.3367, 0], ["Ga", "4j", 0, 0.3351, 0.5]], "relaxed_in": "r²SCAN", "starting_structure": "a calculated one from the Alexandria database"}, "ground_state": {"method": "r²SCAN", "program": "our DFT code", "energy_above_hull_meV_per_atom": 0, "magnetic_order": "none"}, "notes_on_the_results": {"notes": ["Within 1.5 eV of the Fermi level the density of states, per eV and atom and averaged over about 0.1 eV, is highest (1.28) at −0.85 eV. Within 1.5 eV of the Fermi level it is lowest (0.14) at +1.15 eV."]}, "run_times": {"this_property": ["Our DFT code, r²SCAN single point with density of states (12 atoms, 486 k-points, 2,816-point k-mesh for the density of states): 41 s on 16 vCPUs (AMD EPYC)."]}}